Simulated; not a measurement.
{"formula": "RbNa2NpO5", "space_group": "Immm", "property": "refractive index and optical absorption", "method": {"name": "r²SCAN with spin–orbit coupling, by independent particles, with the shift that would give HSE06's gap without the coupling, and without excitons, local fields or phonons", "program": "dft", "known_error": "In our tests it missed 15 measured gaps of compounds of Tl, Pb or Bi by 0.4 eV on average, mostly too low, and eight refractive indices were 4% too high."}, "notes": ["Each transition is smeared by 0.1 eV, which limits how well an onset is placed.", "The remaining notes are on the crystal's structure and ground state.", "Where empty 5f levels set the gap, that in r²SCAN can be far narrower than a hybrid functional's, and we haven't tested it against measurement.", "With spin–orbit coupling a gap in r²SCAN is usually too narrow, so it needn't be nearer the real one than the gap without."], "caution": "Some of these results are doubtful; see the notes after them.", "structure": {"cell": {"a": 4.369, "b": 6.09, "c": 10.736}, "sites": [["Rb", "2a", 0, 0, 0], ["Na", "4j", 0.5, 0, 0.275], ["Np", "2c", 0.5, 0.5, 0], ["O", "2d", 0.5, 0, 0.5], ["O", "8l", 0, 0.2206, 0.3705]], "relaxed_in": "r²SCAN", "starting_structure": "a calculated one from the Alexandria database"}, "values": {"refractive_index_at_long_wavelengths": 1.87, "electronic_permittivity": 3.49, "refractive_index_at_589_nm": 1.93, "refractive_index_at_589_nm_by_polarisation": {"along a": 1.92, "along b": 1.93, "along c": 1.94}, "birefringence_at_long_wavelengths": 0.044, "birefringence_at_589_nm": 0.023, "abbe_number": 16, "onset_of_direct_absorption_at_1_per_μm_eV": 2.94, "onset_above_band_gap_eV": 0.2, "onset_of_direct_absorption_at_10_per_μm_eV": 4.2, "direct_absorption_at_589_nm_per_μm": 0, "efficiency_of_an_ideal_solar_cell_0.5_μm_thick_by_direct_absorption_percent": 4.9}, "ground_state": {"method": "r²SCAN", "program": "dft", "energy_above_hull_meV_per_atom": 35, "magnetic_order": "none"}, "notes_on_the_results": {"notes": ["Every transition is moved up by 1.80 eV, which without the coupling would make the least direct gap 3.17 eV, as in HSE06. The coupling narrows r²SCAN's least direct gap by 0.31 eV, to 1.05 eV, which the shift makes 2.86 eV. It narrows r²SCAN's band gap by 0.37 eV, and the same change turns the 3.11 eV in HSE06 into 2.74 eV.", "Some polarisation reaches 1 per μm at 2.89 eV, and at 3.34 eV all of them do, a spread of 0.45 eV. By axis, it is first reached at 2.89 eV along a, 3.02 eV along b and 3.34 eV along c.", "Up to 10 eV, the mean ε₂, smoothed by 0.1 eV, has 6 peaks, of which the lowest in energy and the most prominent are 0.51 at 3.7 eV, 2.6 at 4.4 eV, 2.1 at 5.8 eV and 5.0 at 8.7 eV.", "Sunlight (AM1.5G) offers 3.6 mA/cm² above the band gap of 2.74 eV, of which a film 500 nm thick on a mirror, with no reflection at its front, absorbs 2.2 by direct transitions. With only the radiative loss of a perfect absorber with that gap, a film's efficiency would be 4.9%. That is as uncertain as the absorption near the edge.", "Without the coupling, by the same functional and shift, absorption would reach 1 per μm at 4.08 eV, which is 0.97 eV above its band gap of 3.11 eV; the index at 589 nm would be 1.93; the Abbe number would be 19.6; a film's efficiency would be 0.4%.", "With an empty 5f shell, the real absorption can begin far under HSE06's gap. UO₃'s begins about 1 eV under it (Wei et al., Chem. Sci. 16, 6744, 2025), and uranyl salts absorb from 2.5 eV (Skrodzki et al., Sci. Rep. 8, 11629, 2018), though our HSE06 gives UO₂F₂ a gap of 5.0 eV. The shift exceeds the unshifted direct gap with the coupling, so the strength of the absorption near the edge is uncertain. r²SCAN misplaces the f levels of Np, so the transitions from or to them are unreliable.", "HSE06's own gap with the coupling is 2.60 eV, where this spectrum takes 2.74."]}, "run_times": {"this_property": ["r²SCAN single point (9 atoms, 72 k-points): 3 s on 4 vCPUs (AMD EPYC).", "HSE06 single point with band energies (9 atoms, 135 k-points, bands at 7 k-points): 88 s on 16 vCPUs (Intel Xeon).", "r²SCAN+SOC single point with band energies (9 atoms, 72 k-points, with a search for the band edges over many further k-points): 24 s on 16 vCPUs (AMD EPYC).", "r²SCAN+SOC single point with independent-particle optics (9 atoms, 384 k-points, 10,368-point k-mesh for the optics, 84 empty bands): 11 min on 32 vCPUs (AMD EPYC).", "r²SCAN single point with independent-particle optics (9 atoms, 384 k-points, 10,368-point k-mesh for the optics, 42 empty bands): 2.2 min on 16 vCPUs (Intel Xeon).", "r²SCAN single point with independent-particle optics (9 atoms, 120 k-points, 42 empty bands, k·p interpolation between the k-points): 2.5 min on 4 vCPUs (Intel Xeon).", "Together these used 7.0 vCPU-hours."]}}